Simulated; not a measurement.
{"formula": "Ta6RhSb", "space_group": "Pm-3", "property": "relaxed structure and formation energy", "method": {"name": "r²SCAN", "program": "our DFT code", "known_error": "On alloys and other crystals with few anions or none in our tests, it missed measured formation enthalpies by 0.05 eV per atom and volumes by 1.5% on average. Its competing phases and elements may have used any of our builds. Put on one zero, their energies agreed within 0.13 meV per atom in nine of ten, but about one magnetic run in fifty ended in another state."}, "notes": ["A learned potential took the relaxation's first steps, and DFT finished it. No distortion of lower symmetry was looked for, except any that an order of spins or orbitals brings, so the crystal may be unstable against one.", "The values with spin–orbit coupling rest on a further run, with no atom moved. All the others leave it out. In our tests on six compounds, our DFT code and VASP differed by 0.01 eV per atom on average in the coupling's effect on the formation energy.", "The hull is built from a list of measured and predicted phases of these elements, in the same method. Most of those were relaxed by a learned potential and then loosely by DFT, which in a few left the potential's cell as it was.", "In our tests the cohesive energies of 22 transition metals missed by 0.4 eV per atom on average, and a compound carries its elements' errors in proportion.", "The states at the Fermi level are averaged over about 0.1 eV.", "The formation energy is relative to bcc Ta, fcc Rh and rhombohedral Sb.", "Our list of phases has no other structure of this formula, so none was compared."], "caution": "Some of these results are doubtful; see the notes after them.", "values": {"formation_energy_eV_per_atom": -0.173, "energy_above_hull_meV_per_atom": 91, "cohesive_energy_eV_per_atom": 7.14, "band_gap_eV": 0.0, "states_at_fermi_level_per_eV_per_atom": 1.15, "unenhanced_sommerfeld_coefficient_mJ_per_K2_per_mol_of_atoms": 2.7, "density_g_per_cm3": 15.34, "volume_Å3_per_atom": 17.73, "magnetic_order": "none", "formation_energy_with_spin_orbit_eV_per_atom": -0.183, "band_gap_with_spin_orbit_eV": 0.0, "states_at_fermi_level_with_spin_orbit_per_eV_per_atom": 0.96, "dimensions_of_bonding": 3, "is_polar": false, "nearest_neighbours_Å": {"Ta–Ta": 2.57, "Ta–Rh": 2.91, "Ta–Sb": 2.92}, "neighbours": {"Ta": "10 Ta (1 at 2.57, 1 at 2.64 and 8 at 3.19 Å), 2 Rh at 2.91 Å and 2 Sb at 2.92 Å", "Rh": "12 Ta at 2.91 Å [icosahedron]", "Sb": "12 Ta at 2.92 Å [icosahedron]"}, "lowest_mixture_of_other_formulas": [{"formula": "Ta3Rh", "space_group": "Pm-3n", "share_of_atoms": 0.5, "formation_energy_eV_per_atom": -0.364, "structure_is_by_analogy": true}, {"formula": "Ta3Sb", "space_group": "Pm-3n", "share_of_atoms": 0.5, "formation_energy_eV_per_atom": -0.164, "structure_is_from": "the Materials Project"}], "energy_above_that_mixture_meV_per_atom": 91}, "structure": {"cell": {"a": 5.215}, "sites": [["Ta", "6f", 0.2467, 0, 0.5], ["Rh", "1a", 0, 0, 0], ["Sb", "1b", 0.5, 0.5, 0.5]], "relaxed_in": "r²SCAN", "before_relaxation": {"source": "a calculated one from the Open Quantum Materials Database", "space_group": "Pm-3", "cell": {"a": 5.238}, "sites": [["Ta", "6f", 0.2468, 0, 0.5], ["Rh", "1a", 0, 0, 0], ["Sb", "1b", 0.5, 0.5, 0.5]]}}, "notes_on_the_results": {"notes": ["No lower state came from starting with parallel or opposed spins.", "Spin–orbit coupling's change in the states at the Fermi level is so large that it may come from a sharp peak in the density of states, and is then unreliable."]}, "run_times": {"relaxation_and_ground_state": ["The learned potential PET-MAD, first guess at the structure, which DFT may not use (8 atoms): 17 s on 4 vCPUs (AMD EPYC).", "Our DFT code, r²SCAN single point, 12 runs: from 4 s (8 atoms, 250 k-points, light settings) to 29 s (8 atoms, 250 k-points, spin-polarised, light settings) on 4 vCPUs, summing to 2.6 min.", "Our DFT code, r²SCAN single point, 3 runs (16 atoms, spin-polarised, light settings): from 8 s to 21 s (both of those: 128 k-points) on 16 vCPUs, summing to 44 s.", "Our DFT code, r²SCAN relaxation (8 atoms, 250 k-points, 5 steps): 5 s on 4 vCPUs (AMD EPYC).", "Our DFT code, r²SCAN single point with band energies (8 atoms, 432 k-points, bands at 100 k-points): 12 s on 4 vCPUs (AMD EPYC).", "Our DFT code, r²SCAN single point with density of states (8 atoms, 128 k-points, 1,024-point k-mesh for the density of states): 18 s on 4 vCPUs (Intel Xeon).", "Our DFT code, r²SCAN+SOC single point with density of states (8 atoms, 128 k-points, 1,024-point k-mesh for the density of states): 19 s on 16 vCPUs (Intel Xeon).", "Together these used 31 vCPU-minutes."]}}